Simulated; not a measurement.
{"formula": "Sr3TaO6", "space_group": "C2/m", "property": "band gap", "method": {"name": "HSE06, without phonons or spin–orbit coupling", "program": "dft", "known_error": "In our tests HSE06 and r²SCAN disagreed on which magnets are half-metals, as on Co₂MnSi and Co₂FeSi, and we have no test of one spin's gap against measurement."}, "notes": ["HSE06 exaggerates a metal's splitting of the spins, and can make a half-metal of one that really has no such gap, or no moments.", "The calculation keeps the crystal's symmetry, so it could miss a gap that needs orbitals or charges to order, or atoms to pair.", "The remaining notes are on the crystal's structure and ground state.", "r²SCAN can give a metal moments that are too large, or that the real one lacks, and can choose the wrong order."], "caution": "The crystal's structure or ground state is in some doubt; see the notes after the results.", "structure": {"cell": {"a": 10.259, "b": 6.016, "c": 6.008, "beta": 123.45}, "sites": [["Sr", "2a", 0, 0, 0], ["Sr", "4i", 0.245, 0, 0.7157], ["Ta", "2d", 0, 0.5, 0.5], ["O", "4i", 0.2853, 0, 0.1649], ["O", "8j", 0.0692, 0.2694, 0.3501]], "relaxed_in": "r²SCAN", "starting_structure": "a calculated one from the Alexandria database"}, "values": {"band_gap_eV": 0.0, "gap_of_one_spin_eV": 6.02, "sizes_of_the_largest_moments_within_atomic_spheres_μB": {"O": 0.29}}, "ground_state": {"method": "r²SCAN", "program": "dft", "energy_above_hull_meV_per_atom": 104, "band_gap_eV": 0.0, "band_gap_with_spin_orbit_eV": 0.0, "magnetic_order": "ferromagnetic"}, "notes_on_the_results": {"notes": ["The bands touch, cross or nearly do, so any gap is under 0.05 eV.", "The band edges aren't followed once the gap has closed, so how far the bands overlap or have crossed is unknown.", "It is a half-metal in HSE06: the majority spin has a gap of 6.02 eV, with the Fermi level about 0.7 eV above the gap's lower edge.", "In r²SCAN it is a half-metal too.", "The remaining notes are on the crystal's structure and ground state.", "The crystal's carriers and moments are those of holes in its anions' p bands. A functional without exact exchange spreads such holes too far, and so can a hybrid on the same symmetric structure. A real crystal would probably trap them, on single anions or in bonds between two, and not be a magnetic metal."]}, "run_times": {"this_property": ["HSE06 single point with band energies (10 atoms, 105 k-points, bands at 11 k-points, spin-polarised): 46 s on 16 vCPUs (AMD EPYC).", "PBEsol+U single point (10 atoms, 16 k-points, spin-polarised): 8 s on 4 vCPUs (AMD EPYC).", "HSE06 single point (10 atoms, 105 k-points, spin-polarised): 97 s on 16 vCPUs (AMD EPYC).", "Together these used 39 vCPU-minutes."]}}